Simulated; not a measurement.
{"formula": "Mg2Al2S5", "space_group": "P-3m1", "property": "point defect", "of": {"defect": "interstitial H"}, "method": {"name": "DD-RSH-CAM supercell at one k-point, with the atoms held where r²SCAN+rVV10 left them after a search in PBEsol, and corrected for its size", "program": "VASP 6.6.1, with our DFT code for the band gap and the permittivities, and pydefect 0.10.1 for the correction", "known_error": "Hydrogen's levels were 0.13 eV from measured ones on average in eight semiconductors."}, "notes": ["Charges from +1 to −1 were calculated, in a supercell of 63 atoms whose images lie 9.7 Å apart. There, at one mean-value k-point, away from Γ, VASP relaxed eleven defect structures with PBEsol, and then, with r²SCAN+rVV10, the best at each charge that the defect held. A relaxation stops, often at its first step in the second functional, once it is predicted to gain under 4 meV more in the first or 8 meV in the second, and that gain is counted. One that runs out of steps may have up to 50 meV left. The size correction (after Kumagai and Oba) uses a static permittivity of 6.6 to 9.6 by axis.", "VASP then ran DD-RSH-CAM on four of the defect's structures and on the perfect cell, with the atoms held. Those are the states that were stable in r²SCAN or might become so, and the hybrid hasn't tested any other charge. The valence-band top is the perfect cell's highest level, moved by r²SCAN's step from its k-point to the true top, and the gap of 3.7 eV is DD-RSH-CAM's by our DFT code. DD-RSH-CAM's share of exact exchange falls from 100% at short range to 22% at long range, which is the inverse of the crystal's electronic permittivity, and is half way between at 0.4 Å.", "Only its likeliest places were calculated, so a lower one may have been missed. Only the nearest neighbours are listed, so longer bonds may be left out.", "The remaining notes are on the crystal's structure and ground state.", "The gap in r²SCAN+rVV10 is typically 20 to 30% too narrow, by our tests."], "structure": {"cell": {"a": 3.683, "c": 15.205}, "sites": [["Mg", "2d", "1/3", "2/3", 0.0992], ["Al", "2d", "1/3", "2/3", 0.6692], ["S", "1a", 0, 0, 0], ["S", "2d", "1/3", "2/3", 0.3934], ["S", "2d", "1/3", "2/3", 0.811]], "relaxed_in": "r²SCAN+rVV10", "starting_structure": "a calculated one, made by putting other elements into a structure from the Materials Project or the Crystallography Open Database and relaxing it with the learned potential PET-OMat"}, "values": {"host_band_gap_eV": 3.66, "stable_charges": [1, -1], "transition_levels": [{"charges": "+1/-1", "above_valence_band_eV": 1.92, "below_conduction_band_eV": 1.74}]}, "ground_state": {"method": "r²SCAN+rVV10", "program": "our DFT code", "energy_above_hull_meV_per_atom": 29, "magnetic_order": "none"}, "notes_on_the_results": {"notes": ["As the Fermi level rises through the gap, the defect's charge goes from +1 to −1. (+1/−1) lies 1.92 eV above the valence-band top and 1.74 eV below the conduction-band bottom. It takes more than one electron at once (negative U), and there the charge 0 lies 1.37 eV higher.", "Counting from the valence-band top, the study from r²SCAN+rVV10's energies, in HSE06's gap of 2.9 eV, has (+1/−1) at 1.35 eV. That puts (+1/−1) 1.59 eV below HSE06's conduction-band bottom.", "At a charge of +1, it has 1 S at 1.34 Å. At a charge of −1, it has 3 Al at 1.86 Å."]}, "run_times": {"this_property": ["Our DFT code, r²SCAN DFPT permittivity and Born charges with their ground state (9 atoms, 144 k-points, further k-points of its own for the field's response): 79 s on 4 vCPUs (AMD EPYC 7R43).", "Our DFT code, RPA@r²SCAN dielectric matrix at one q-point with its ground state (9 atoms, 9 k-points, 745 empty bands, 150 eV screening cutoff): 12 s on 16 vCPUs (AMD EPYC).", "Our DFT code, DD-RSH-CAM single point (9 atoms, 72 k-points): 13 s on 16 vCPUs (AMD EPYC).", "Our DFT code, DD-RSH-CAM's screened stand-in single point with band energies (9 atoms, 72 k-points, bands at 1 k-point): 27 s on 16 vCPUs (Intel Xeon).", "Our DFT code, r²SCAN single point, 2 runs (9 atoms): 6 s (300 k-points) and 8 s (72 k-points) on 4 vCPUs (AMD EPYC).", "Our DFT code, r²SCAN single point with band energies, 2 runs (9 atoms, 72 k-points): 7 s (bands at 26 k-points) and 11 s (bands at 74 k-points) on 4 vCPUs (AMD EPYC).", "Our DFT code, HSE06 single point with band energies (9 atoms, 72 k-points, bands at 1 k-point): 22 s on 16 vCPUs (AMD EPYC).", "Our DFT code, r²SCAN single point with band energies (9 atoms, 144 k-points, bands at 4 k-points): 6 s on 4 vCPUs (Intel Xeon 6975P-C).", "Our DFT code, r²SCAN DFPT Γ-point phonons, permittivity and Born charges with their ground state (9 atoms, 144 k-points, further k-points of its own for the field's response): 74 s on 4 vCPUs (Intel Xeon 6975P-C).", "pydefect, finite-size charge corrections, 18 runs: 2 to 5 s each on 4 vCPUs, summing to 44 s.", "Its runs, timed or not, include those on the perfect crystal, and the semilocal search for the defect's structures."]}}